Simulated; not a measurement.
{"formula": "Ti3O5", "space_group": "C2/m", "property": "altermagnetism and spin splitting", "method": {"name": "r²SCAN+U (U = 1.4 eV on Ti)", "program": "dft", "known_error": "Its classing of a given order agreed with a second analysis for all 137 antiferromagnets in our tests, so it is as sure as the calculated order and structure."}, "notes": ["The remaining notes are on the crystal's structure and ground state.", "A real form can lie above another if it is made at high pressure or temperature. DFT can also misrank two forms, as r²SCAN puts rutile above anatase, and hcp Co above bcc.", "r²SCAN+U can choose the wrong magnetic order, or give one to a crystal that really has none.", "A U can give moments to a compound with one d electron that really has none, as it does the metal SrVO₃, and VO₂, whose ions really pair."], "caution": "The crystal's structure or ground state is in some doubt; see the notes after the results.", "structure": {"cell": {"a": 9.949, "b": 3.808, "c": 9.506, "beta": 91.58}, "sites": [["Ti", "4i", 0.0605, 0, 0.3579], ["Ti", "4i", 0.1336, 0, 0.0479], ["Ti", "4i", 0.2144, 0, 0.7318], ["O", "4i", 0.0465, 0, 0.8462], ["O", "4i", 0.1249, 0, 0.5631], ["O", "4i", 0.2467, 0, 0.2435], ["O", "4i", 0.3187, 0, 0.9384], ["O", "4i", 0.3991, 0, 0.6583]], "relaxed_in": "r²SCAN+U (U = 1.4 eV on Ti)", "starting_structure": "a measured one from the Crystallography Open Database"}, "values": {"is_altermagnet": false, "largest_spin_moment_within_a_sphere_μB": 0.6}, "ground_state": {"method": "r²SCAN+U", "program": "dft", "energy_above_hull_meV_per_atom": 16, "magnetic_order": "antiferromagnetic"}, "notes_on_the_results": {"notes": ["In the calculated order, spins are opposed in all of the Ti2–Ti2 pairs at 2.79 Å and in all of the Ti1–Ti1 pairs at 2.99 Å. An element's sites are numbered as they come in the structure. The real crystal's pattern can be another.", "It isn't an altermagnet, since an inversion takes one spin's atoms to the other's, which makes the two spins' bands the same at every k-point. None of the orders that were searched is one.", "The remaining notes are on the crystal's structure and ground state.", "The crystal lies 16 meV per atom above another structure of this formula, one from the Materials Project in space group C2/m too but with its atoms arranged differently."]}}